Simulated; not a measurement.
{"formula": "K2TeBr6", "space_group": "P4/mnc", "property": "electric field gradients and quadrupole couplings", "method": {"name": "r²SCAN+rVV10", "program": "dft", "known_error": "In our tests on 74 crystals, 83 quadrupole couplings of various elements lay typically 10% from the measured ones, and within 25% four times in five, though small ones can be far off."}, "notes": ["The gradients are for atoms at rest. Vzz is the tensor's principal value of largest size. A coupling is the size of eQVzz/h, for the isotope's tabulated quadrupole moment Q (Stone, IAEA, INDC(NDS)-0833, 2021). A site's number counts its element's sites in the structure's order.", "Spin–orbit coupling is left out, which can move the gradients at and beside Te. In our tests it moved some heavy elements' by next to nothing, and Bi's in Bi₂Se₃ by over half.", "The remaining notes are on the crystal's structure and ground state.", "A real form can lie above another if it is made at high pressure or temperature. DFT can also misrank two forms, as r²SCAN puts rutile above anatase, and hcp Co above bcc.", "The gap of a halide in r²SCAN+rVV10 is typically 25 to 35% too narrow, by our tests.", "With spin–orbit coupling a gap in r²SCAN+rVV10 is usually too narrow, so it needn't be nearer the real one than the gap without."], "values": {"sites": {"K": {"Vzz_1e21_V_per_m2": 1.23, "asymmetry": 0.51, "isotope": "39K", "quadrupole_coupling_size_MHz": 1.8, "highest_NQR_line_MHz": 0.937}, "Te": {"Vzz_1e21_V_per_m2": 2.21, "asymmetry": 0.0}, "Br1": {"Vzz_1e21_V_per_m2": 34.7, "asymmetry": 0.0, "Vzz_axis": "along c (towards a neighbouring Te)", "isotope": "79Br", "quadrupole_coupling_size_MHz": 259, "highest_NQR_line_MHz": 130}, "Br2": {"Vzz_1e21_V_per_m2": 36.4, "asymmetry": 0.11, "Vzz_axis": "at right angles to c (towards a neighbouring Te)", "isotope": "79Br", "quadrupole_coupling_size_MHz": 272, "highest_NQR_line_MHz": 136}}}, "structure": {"cell": {"a": 7.317, "c": 11.037}, "sites": [["K", "4d", 0, 0.5, 0.25], ["Te", "2a", 0, 0, 0], ["Br", "4e", 0, 0, 0.2464], ["Br", "8h", 0.1979, 0.3129, 0]], "relaxed_in": "r²SCAN+rVV10", "starting_structure": "a calculated one from the Materials Project"}, "ground_state": {"method": "r²SCAN+rVV10", "program": "dft", "energy_above_hull_meV_per_atom": 8, "magnetic_order": "none"}, "notes_on_the_results": {"notes": ["By Löwdin's projections, Br1's p orbital along the axis of Vzz holds 1.57 electrons, and the two across it 1.94 each on average; Br2's p orbital along the axis of Vzz holds 1.57 electrons, and the two across it 1.94 each on average. These counts move charge from anions to cations, so they compare only between sites with like neighbours, and to about 0.03 electron. In our tests such counts followed large changes of a gradient, but not always those of about 10%.", "The remaining notes are on the crystal's structure and ground state.", "The crystal lies 8 meV per atom above another structure of this formula, a measured one (COD 2107057) in space group P2_1/c."]}, "run_times": {"this_property": ["r²SCAN+rVV10 single point with electric field gradients (18 atoms, 64 k-points): 20 s on 4 vCPUs (AMD EPYC).", "r²SCAN+rVV10 single point (18 atoms, 64 k-points): 34 s on 4 vCPUs (AMD EPYC).", "Together these used 3.6 vCPU-minutes."]}}